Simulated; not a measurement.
{"formula": "YScIrCu", "space_group": "F-43m", "property": "Bader charges", "method": {"name": "r²SCAN, with Bader's analysis of the density", "program": "our DFT code", "known_error": "In our tests on over 100 crystals, our DFT code's and VASP's mean charges of an element differed by 0.01 e in the median, and by about 0.3 e at most, in perchlorates, where our DFT code's match a calculation with all the electrons."}, "notes": ["A Bader charge is not an oxidation state: in a salt it's usually smaller, and in an alloy it also counts how the atoms share the space.", "Our own script averages the atoms' charges, and gives any maximum of the density on a bond between two like atoms of a non-metal or metalloid to those atoms.", "Electrons between the atoms, as in an electride, count as an atom's unless the density has a maximum there.", "The values leave out spin–orbit coupling."], "values": {"mean_charges_e": {"Y": 1.61, "Sc": 1.56, "Ir": -2.3, "Cu": -0.88}, "mean_basin_volumes_Å3": {"Y": 14.1, "Sc": 11.2, "Ir": 29.7, "Cu": 19.1}}, "structure": {"cell": {"a": 6.667}, "sites": [["Y", "4a", 0, 0, 0], ["Sc", "4b", 0.5, 0.5, 0.5], ["Ir", "4c", 0.25, 0.25, 0.25], ["Cu", "4d", 0.75, 0.75, 0.75]], "relaxed_in": "r²SCAN", "starting_structure": "a calculated one from the Alexandria database"}, "ground_state": {"method": "r²SCAN", "program": "our DFT code", "energy_above_hull_meV_per_atom": 58, "magnetic_order": "none"}, "run_times": {"this_property": ["Our DFT code, r²SCAN single point with Bader charges (4 atoms, 14×14×14 k-mesh): 18 s on 4 vCPUs (AMD EPYC)."]}}